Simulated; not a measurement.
{"formula": "C20H18N2O2S2", "space_group": "P-1", "property": "relaxed structure and formation energy", "method": {"name": "r²SCAN+rVV10", "program": "dft", "known_error": "On molecular and organic crystals with hydrogen in our tests, none with a Hubbard U, it put 14 formation energies 0.1 eV per atom below their measured enthalpies, and made volumes 5% too small, on average. Its competing phases and elements may have used any of our builds. Put on one zero, their energies agreed within 0.13 meV per atom in nine of ten, but about one magnetic run in fifty ended in another state."}, "notes": ["The hull is built from a list of measured and predicted phases of these elements, in the same method. Most of those were relaxed by a learned potential and then loosely by DFT, which in a few left the potential's cell as it was.", "The formation energy leaves out zero-point energy, which matters with so much hydrogen, and in our tests those of compounds rich in N–H bonds lay 0.06 to 0.19 eV per atom below their measured enthalpies.", "The cohesive energy is relative to free atoms, and not to free molecules.", "An organic compound can lie far above the hull and still keep, since its bonds change only over high barriers.", "The groups are judged by their atoms' distances, and leave out bonds to metals.", "A label such as C1 counts that element's sites, in the structure's order.", "The formation energy is relative to graphite, H₂ molecules, O₂ molecules, N₂ molecules and orthorhombic S₈.", "Our list of phases has no other structure of this formula, so none was compared."], "caution": "Some of these results are doubtful; see the notes after them.", "values": {"formation_energy_eV_per_atom": -0.09, "energy_above_hull_meV_per_atom": 196, "cohesive_energy_eV_per_atom": 5.04, "band_gap_eV": 1.37, "gap_is_direct": false, "least_direct_gap_eV": 1.4, "density_g_per_cm3": 1.56, "volume_Å3_per_atom": 9.27, "magnetic_order": "none", "covalent_groups_of_non_metals_per_formula_unit": {"C20H18N2O2S2": 1}, "dimensions_of_bonding": 0, "is_polar": false, "nearest_neighbours_Å": {"H–N": 1.02, "C–H": 1.08, "C–O": 1.24, "C–N": 1.34, "C–C": 1.37, "C–S": 1.76}, "neighbours": {"C1, C4, C6, C8 and C9": "1 H at 1.08 Å and 2 C at 1.37 to 1.42 Å (C–C–C 120 to 121°)", "C2 and C3": "2 C at 1.37 to 1.52 Å and 1 N at 1.34 to 1.40 Å", "C5": "2 C at 1.40 and 1.41 Å (119° apart) and 1 S at 1.76 Å", "C7": "1 O at 1.24 Å and 2 C at 1.42 and 1.52 Å", "C10": "3 H at 1.09 Å and 1 S at 1.79 Å", "H1, H2, H3, H5, H6, H7, H8 and H9": "1 C at 1.08 to 1.09 Å", "H4": "1 N at 1.02 Å, facing 1 O at 2.05 Å (N–H···O 110°)", "O": "1 C at 1.24 Å", "N": "1 H at 1.02 Å and 2 C at 1.34 and 1.40 Å (C–N–C 129°)", "S": "2 C at 1.76 and 1.79 Å (103° apart)"}, "lowest_mixture_of_other_formulas": [{"formula": "C", "share_of_atoms": 0.42}, {"formula": "(NH4)2S", "space_group": "Fm-3m", "share_of_atoms": 0.188, "formation_energy_eV_per_atom": -0.377, "structure_is_from": "OQMD"}, {"formula": "CH4", "space_group": "I-43m", "share_of_atoms": 0.171, "formation_energy_eV_per_atom": -0.258, "structure_is_from": "the Materials Project"}, {"formula": "H2O", "space_group": "R-3", "share_of_atoms": 0.136, "formation_energy_eV_per_atom": -1.067, "structure_is_from": "the Materials Project"}, {"formula": "(NH4)2S5", "space_group": "P2_1/c", "share_of_atoms": 0.085, "formation_energy_eV_per_atom": -0.3, "structure_is_from": "the Materials Project"}], "energy_above_that_mixture_meV_per_atom": 196}, "measured": ["Measured at 100 K: a = 3.877 Å, b = 9.373 Å, c = 11.875 Å, α = 93.89°, β = 97.98° and γ = 95.97° (Inorganic Chemistry, 2011; COD 4324361). The relaxed volume is 3.7% smaller. In the measured cell, the relaxed fractional coordinates put every atom but H within 0.05 Å of its measured place, and every H within 0.21 Å. A measured place of H is often rough, above all where it was found with X-rays, which hardly see H and put it too near the atom that it is bonded to.", "Measured: volume 9.63 Å³/atom (100 K, diffraction)."], "structure": {"cell": {"a": 3.771, "b": 9.304, "c": 11.843, "alpha": 94.24, "beta": 97.56, "gamma": 96.13}, "sites": [["C", "2i", 0.0056, 0.4069, 0.3556], ["C", "2i", 0.0324, 0.2858, 0.282], ["C", "2i", 0.03, 0.9149, 0.594], ["C", "2i", 0.1118, 0.5452, 0.327], ["C", "2i", 0.1642, 0.3033, 0.1774], ["C", "2i", 0.195, 0.1436, 0.5029], ["C", "2i", 0.2427, 0.0638, 0.6002], ["C", "2i", 0.2419, 0.5632, 0.224], ["C", "2i", 0.2633, 0.4436, 0.149], ["C", "2i", 0.3552, 0.2146, 0.9674], ["H", "2i", 0.0853, 0.6403, 0.3825], ["H", "2i", 0.1115, 0.609, 0.5668], ["H", "2i", 0.1548, 0.2734, 0.9216], ["H", "2i", 0.2567, 0.9206, 0.7549], ["H", "2i", 0.3496, 0.2493, 0.5072], ["H", "2i", 0.332, 0.6717, 0.2045], ["H", "2i", 0.3675, 0.4594, 0.0694], ["H", "2i", 0.3966, 0.1205, 0.9123], ["H", "2i", 0.3895, 0.7163, 0.0094], ["O", "2i", 0.4503, 0.1062, 0.6892], ["N", "2i", 0.0873, 0.8548, 0.693], ["S", "2i", 0.2048, 0.1445, 0.0924]], "relaxed_in": "r²SCAN+rVV10", "before_relaxation": {"source": "a measured one from the Crystallography Open Database", "space_group": "P-1", "cell": {"a": 3.877, "b": 9.373, "c": 11.875, "alpha": 93.89, "beta": 97.98, "gamma": 95.97}, "sites": [["C", "2i", 0.0007, 0.4056, 0.354], ["C", "2i", 0.0291, 0.2859, 0.2815], ["C", "2i", 0.0309, 0.9149, 0.5949], ["C", "2i", 0.1115, 0.5429, 0.3264], ["C", "2i", 0.1666, 0.3027, 0.1788], ["C", "2i", 0.1907, 0.1421, 0.5006], ["C", "2i", 0.2381, 0.0631, 0.5995], ["C", "2i", 0.2468, 0.5604, 0.2254], ["C", "2i", 0.2711, 0.4416, 0.1513], ["C", "2i", 0.3478, 0.2126, 0.9686], ["H", "2i", 0.085, 0.622, 0.3747], ["H", "2i", 0.119, 0.612, 0.5802], ["H", "2i", 0.179, 0.267, 0.9276], ["H", "2i", 0.236, 0.904, 0.743], ["H", "2i", 0.321, 0.234, 0.5045], ["H", "2i", 0.33, 0.657, 0.2058], ["H", "2i", 0.368, 0.457, 0.0806], ["H", "2i", 0.37, 0.132, 0.923], ["H", "2i", 0.421, 0.731, 0.0126], ["O", "2i", 0.4387, 0.1067, 0.6877], ["N", "2i", 0.0942, 0.8546, 0.6942], ["S", "2i", 0.2026, 0.144, 0.0941]]}}, "notes_on_the_results": {"notes": ["DFT reaches this structure both by itself and after a learned potential has taken the relaxation's first steps. No distortion of lower symmetry was looked for, except any that an order of spins or orbitals brings, so the crystal may be unstable against one.", "The strongest bonds, judged by their lengths, form separate C₂₀H₁₈O₂N₂S₂ groups, and the shortest contact between those is H–H at 2.18 Å. Between atoms other than H it is C–O at 3.21 Å.", "No moments survive from a start with parallel spins.", "The band gap is indirect, from the zone-boundary point k = (0, 0.5, 0) to Γ. The least direct gap lies at a point near k = (−0.04, 0.19, 0.02). Here k is in the reciprocal axes of the conventional cell.", "In our tests on crystals of molecules, so narrow a gap in r²SCAN+rVV10 was typically 25 to 40% narrower than HSE06's, which may itself be too narrow."]}, "run_times": {"relaxation_and_ground_state": ["The learned potential PET-MAD, first guess at the structure, which DFT may not use (44 atoms): 20 s on 4 vCPUs (Intel Xeon).", "r²SCAN+rVV10 single point, 2 runs (44 atoms, spin-polarised): 11 s (20 k-points) and 11 s (24 k-points) on 16 vCPUs (AMD EPYC).", "r²SCAN+rVV10 relaxation, 5 runs (44 atoms): from 9 s (24 k-points, 2 steps) to 22 s (20 k-points, 13 steps) on 16 vCPUs (AMD EPYC), summing to 86 s.", "r²SCAN+rVV10 single point with band energies, 2 runs (44 atoms, 24 k-points): 7 s (bands at 16 k-points) and 17 s (bands at 109 k-points) on 16 vCPUs (AMD EPYC).", "Together these used 37 vCPU-minutes."]}}